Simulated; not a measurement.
{"formula": "Rb2Na3IO6", "space_group": "C2/m", "property": "spin–orbit splittings at the band edges", "method": {"name": "r²SCAN with spin–orbit coupling", "program": "dft", "known_error": "In our tests on 11 semiconductors with no atom heavier than tellurium, r²SCAN's split-off energies were typically 5% under the measured ones (in Carrier and Wei, arXiv:cond-mat/0403409), while its gaps are usually too narrow, and its spin splittings have had only one test against measurement (Sakano et al., arXiv:1205.3005)."}, "notes": ["The bands, and so the gap, were made self-consistent with spin–orbit coupling, with no atom moved.", "The crystal has an inversion, which with time reversal keeps every level twofold, so no band's spins are split.", "Coordinates of k are in the reciprocal axes of the conventional cell.", "The remaining notes are on the crystal's structure and ground state.", "The gap in r²SCAN is typically 20 to 30% too narrow, by our tests."], "structure": {"cell": {"a": 5.898, "b": 10.396, "c": 6.608, "beta": 116.86}, "sites": [["Rb", "4g", 0, 0.3219, 0], ["Na", "2a", 0, 0, 0], ["Na", "4h", 0, 0.1654, 0.5], ["I", "2d", 0, 0.5, 0.5], ["O", "4i", 0.3087, 0, 0.664], ["O", "8j", 0.2209, 0.3701, 0.6966]], "relaxed_in": "r²SCAN", "starting_structure": "a calculated one, made by putting other elements into a structure from the Materials Project or the Crystallography Open Database and relaxing it with the learned potential PET-OMat"}, "values": {"r²SCAN_gap_without_the_coupling_eV": 2.86, "r²SCAN_gap_with_the_coupling_eV": 2.87, "valence_top_at": "zone-boundary point k = (0.5, 0.5, −0.5)", "conduction_bottom_at": "Γ", "valence_spin_splitting_meV": 0, "valence_spin_splitting_coefficient_α_eV_Å": 0, "conduction_spin_splitting_meV": 0, "conduction_spin_splitting_coefficient_α_eV_Å": 0}, "ground_state": {"method": "r²SCAN", "program": "dft", "energy_above_hull_meV_per_atom": 22, "magnetic_order": "none"}, "notes_on_the_results": {"notes": ["Without the coupling, the valence edge at the zone-boundary point k = (0.5, 0.5, −0.5) has three levels within 261 meV. With it, the second pair of levels there lies 174 meV lower than the first, and the third 262 meV lower. The closest fit to one threefold level has a split-off energy of 17 meV. That doesn't count as a value, since unrelated levels can fit so small an energy by chance.", "Without the coupling, the conduction edge isn't a threefold level that lies clear of the other bands, so it gets no split-off energy."]}, "run_times": {"this_property": ["r²SCAN+SOC single point with band energies (12 atoms, 4×4×4 k-mesh, with a search for the band edges over many further k-points): 12 s on 16 vCPUs (Intel Xeon)."]}}